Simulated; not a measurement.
{"formula": "UCl3F", "space_group": "C2/m", "property": "magnetic ordering temperature, exchange couplings and magnons", "method": {"name": "r²SCAN+rVV10 fit to collinear orders' energies, with a classical Monte Carlo", "program": "The DFT code and UppASD 6.0.2", "known_error": "Our tests had too few crystals with such spins to give its error."}, "notes": ["These values belong to the calculated collinear order, which may well not be the real one, and another order would have others.", "The couplings are from the energies of collinear orders, with the relaxed crystal held. 19 runs were made, in cells of up to 20 atoms. The k-meshes have 48 to 100 points.", "The Curie–Weiss temperature is much rougher than an ordering temperature, and can have the wrong sign where couplings compete.", "With the same couplings, quantum spins S would have mean-field and Curie–Weiss temperatures (S + 1)/S times as large as these classical ones.", "The remaining notes are on the crystal's structure and ground state.", "A partly filled 5f shell has several states in r²SCAN, and a calculation can end in one that is up to 0.1 eV per atom above the lowest, with another gap and another ranking of the magnetic orders. In our tests against measurement, r²SCAN bound uranium's fluorides and chlorides too strongly, by 0.06 to 0.24 eV per atom, and most at its highest valences.", "The ground state's moments on uranium are the spins alone, without the orbital moments that spin–orbit coupling brings. The real moments on uranium, and their order, may be quite different, or they may vanish.", "r²SCAN puts the filled 5f levels of uranium too high and the empty ones too low, so the real gap may be much wider than r²SCAN's, as it was by 1.5 to 2 eV in our tests of three dioxides.", "With spin–orbit coupling a gap in r²SCAN+rVV10 is usually too narrow, so it needn't be nearer the real one than the gap without.", "r²SCAN+rVV10 can choose the wrong magnetic order, or give one to a crystal that really has none."], "caution": "Some of these results are doubtful; see the notes after them.", "structure": {"cell": {"a": 10.646, "b": 8.345, "c": 7.591, "beta": 136.2}, "sites": [["U", "4i", 0.1282, 0, 0.3625], ["Cl", "4i", 0.2039, 0, 0.7777], ["Cl", "8j", 0.047, 0.3101, 0.3116], ["F", "4i", 0.1551, 0, 0.1063]], "relaxed_in": "r²SCAN+rVV10", "starting_structure": "a calculated one from the Alexandria database"}, "values": {"curie_temperature_K": null}, "ground_state": {"method": "r²SCAN+rVV10", "program": "dft", "energy_above_hull_meV_per_atom": 23, "magnetic_order": "ferromagnetic", "kind_of_order_is_decided_in_this_method": false}, "notes_on_the_results": {"notes": ["Because of the f moments of U, none of the figures below is given as a value.", "They are fitted to E = −Σ J e·e over pairs of unit vectors, so a positive J favours parallel spins. There are 7 couplings, out to 6.8 Å, which take in those of longer bonds. Of the couplings, 4 are too small to tell from none, and taken as none. The fit misses the energies by 0.06 meV per spin, where those energies span 4.1 meV per spin. So large a misfit could hide weak couplings that matter, so the results are rough. The spins are U 2.0 μB, by the orders' net moments. Spin–orbit coupling is left out, and the functional describes the f moments of U badly, so what follows may be far from the truth.", "The chief couplings in meV, each with the first atom's number of such neighbours: U–U +0.56 (1 at 4.01 Å), +1.86 (1 at 4.47 Å), +0.79 (2 at 4.55 Å).", "All of one atom's couplings add up to: U +4.01 meV.", "In the model this order is stable against every small turn, so no spiral, canting or other order lies lower.", "In a classical Monte Carlo (UppASD) it orders at 8.8 K, against 16 K in mean field. The Curie–Weiss temperature is +16 K for these classical spins.", "Magnons, by UppASD's linear spin-wave theory without anisotropy: their band is 8.0 meV wide, and the stiffness D of ħω = Dq² is 10 meV Å², the geometric mean of three principal values that run from 5.1 to 16. That is an exchange stiffness A of 0.07 pJ/m.", "The remaining notes are on the crystal's structure and ground state.", "The crystal's relaxation moved far from the starting structure.", "The crystal's strongest bonds, judged by their lengths, formed layers before its relaxation, and now form a three-dimensional network.", "The magnetic order is undecided, since the lowest states are too close to rank with confidence.", "The gap depends on the order: in r²SCAN+rVV10 and on the same k-points, another state, with opposed spins and no net moment, has a gap that is 0.09 eV wider."]}, "run_times": {"this_property": ["r²SCAN+rVV10 single point, 19 runs (spin-polarised): from 9 s to 39 s (both of those: 20 atoms, 48 k-points) on 16 vCPUs, summing to 6.0 min.", "UppASD, classical Heisenberg Monte Carlo temperature scan with the model's ground state and spin waves (2 spins and 4 couplings per cell, supercells of some thousands of spins): 17 s on 16 vCPUs (AMD EPYC).", "Together these used 1.7 vCPU-hours."]}}